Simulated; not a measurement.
{"formula": "Fe2(C2O4)(HPO4)2·2H2O", "space_group": "P-1", "property": "relaxed structure and formation energy", "method": {"name": "r²SCAN+U+rVV10 (U = 2.5 eV on Fe)", "program": "dft", "known_error": "On molecular and organic crystals with hydrogen in our tests, none with a Hubbard U, it put 14 formation energies 0.1 eV per atom below their measured enthalpies, and made volumes 5% too small, on average. Its competing phases and elements may have used any of our builds. Put on one zero, their energies agreed within 0.13 meV per atom in nine of ten, but about one magnetic run in fifty ended in another state."}, "notes": ["The hull is built from a list of measured and predicted phases of these elements, in the same method. Most of those were relaxed by a learned potential and then loosely by DFT, which in a few left the potential's cell as it was.", "The energies of the metals with a U, and of O₂, F₂ and Cl₂, each have a shift that is fitted to measured formation enthalpies.", "The formation energy leaves out zero-point energy, which matters with so much hydrogen.", "A label such as H1 counts that element's sites, in the structure's order.", "Our list of phases has no other structure of this formula, so none was compared.", "In our tests on oxides, the gap in r²SCAN with a U missed measured ones by 0.5 eV on average, and was about as often too wide as too narrow.", "r²SCAN+U+rVV10 can choose the wrong magnetic order, or give one to a crystal that really has none."], "structure": {"cell": {"a": 4.989, "b": 7.555, "c": 7.571, "alpha": 96.14, "beta": 101.17, "gamma": 107.08}, "sites": [["Fe", "2i", 0.0369, 0.256, 0.2974], ["H", "2i", 0.2521, 0.0823, 0.607], ["H", "2i", 0.253, 0.4009, 0.9787], ["H", "2i", 0.4534, 0.9617, 0.671], ["C", "2i", 0.1251, 0.9735, 0.0533], ["P", "2i", 0.3564, 0.4553, 0.712], ["O", "2i", 0.2039, 0.8529, 0.9715], ["O", "2i", 0.2121, 0.6018, 0.6718], ["O", "2i", 0.2293, 0.0584, 0.2161], ["O", "2i", 0.229, 0.3375, 0.8521], ["O", "2i", 0.2529, 0.9545, 0.6183], ["O", "2i", 0.2973, 0.3077, 0.5418], ["O", "2i", 0.3174, 0.4509, 0.2065]], "relaxed_in": "r²SCAN+U+rVV10 (U = 2.5 eV on Fe)", "before_relaxation": {"source": "a measured one from the Crystallography Open Database", "space_group": "P-1", "cell": {"a": 5.037, "b": 7.64, "c": 7.668, "alpha": 97.29, "beta": 101.85, "gamma": 106.38}, "sites": [["Fe", "2i", 0.0469, 0.2615, 0.2947], ["H", "2i", 0.231, 0.052, 0.636], ["H", "2i", 0.247, 0.392, 0.946], ["H", "2i", 0.415, 0.95, 0.67], ["C", "2i", 0.1226, 0.9723, 0.0545], ["P", "2i", 0.354, 0.4576, 0.71], ["O", "2i", 0.1939, 0.848, 0.9741], ["O", "2i", 0.2012, 0.5986, 0.6786], ["O", "2i", 0.2281, 0.0593, 0.216], ["O", "2i", 0.2382, 0.3373, 0.8447], ["O", "2i", 0.24, 0.9497, 0.6292], ["O", "2i", 0.2967, 0.3148, 0.5379], ["O", "2i", 0.3252, 0.4455, 0.2071]]}}, "values": {"formation_energy_eV_per_atom": -1.623, "energy_above_hull_meV_per_atom": 31, "band_gap_eV": 3.0, "gap_is_direct": true, "least_direct_gap_eV": 3.0, "density_g_per_cm3": 2.7, "volume_Å3_per_atom": 10.13, "magnetic_order": "antiferromagnetic", "kind_of_order_is_decided_in_this_method": true, "net_moment_μB_per_formula_unit": 0.0, "dimensions_of_bonding": 2, "is_polar": false, "nearest_neighbours_Å": {"H–O": 0.98, "C–O": 1.25, "P–O": 1.51, "Fe–O": 1.9}, "neighbours": {"Fe": "6 O at 1.90 to 2.10 Å [FeO₆ octahedron, uneven bonds, angles 78 to 103°]", "H1": "1 O at 0.98 Å, facing 1 O at 1.79 Å (O–H···O 165°)", "H2 and H3": "1 O at 0.99 Å, facing 1 O at 1.67 to 1.70 Å (O–H···O 163 to 169°)", "C": "2 O at 1.25 and 1.26 Å (127° apart) and 1 C at 1.53 Å", "P": "4 O at 1.51 to 1.57 Å", "O1 and O3": "1 C at 1.25 to 1.26 Å and 1 Fe at 2.09 to 2.10 Å (C–O–Fe 114 to 115°)", "O2, O6 and O7": "1 P at 1.51 to 1.54 Å and 1 Fe at 1.90 to 2.00 Å (P–O–Fe 128 to 155°)", "O4": "1 H at 0.99 Å and 1 P at 1.57 Å", "O5": "2 H at 0.98 and 0.99 Å (108° apart) and 1 Fe at 2.06 Å"}, "lowest_mixture_of_other_formulas": [{"formula": "Fe(H2PO4)2·2H2O", "space_group": "P2_1/c", "share_of_atoms": 0.404, "formation_energy_eV_per_atom": -1.622, "structure_is_from": "the Materials Project"}, {"formula": "Fe2P2O7·2H2O", "space_group": "P2_1/c", "share_of_atoms": 0.327, "formation_energy_eV_per_atom": -1.831, "structure_is_from": "the Materials Project"}, {"formula": "CO2", "space_group": "Pa-3", "share_of_atoms": 0.173, "formation_energy_eV_per_atom": -1.419, "structure_is_from": "the Materials Project"}, {"formula": "FeCO3", "space_group": "C2/c", "share_of_atoms": 0.096, "formation_energy_eV_per_atom": -1.604, "structure_is_from": "the Materials Project"}], "energy_above_that_mixture_meV_per_atom": 31}, "measured": ["Measured at an unlisted temperature: a = 5.037 Å, b = 7.640 Å, c = 7.668 Å, α = 97.29°, β = 101.85° and γ = 106.38° (Lethbridge et al., Dalton Transactions, 2009; COD 7002603). The relaxed volume is 3.0% smaller. In the measured cell, the relaxed fractional coordinates put every atom but H within 0.12 Å of its measured place, and every H within 0.36 Å. A measured place of H is often rough, above all where it was found with X-rays, which hardly see H and put it too near the atom that it is bonded to.", "Measured: volume 10.45 Å³/atom (293 K, diffraction)."], "notes_on_the_results": {"notes": ["DFT reaches this structure both by itself and after a learned potential has taken the relaxation's first steps. No distortion of lower symmetry was looked for, except any that an order of spins or orbitals brings, so the crystal may be unstable against one.", "Through its 6 O, Fe shares corners with 3 P. Through its 4 O, P shares corners with 3 Fe. That count leaves out C.", "The strongest bonds, judged by their lengths, form layers, and the shortest contact between those is H–O at 1.67 Å. Between atoms other than H it is O–O at 2.64 Å.", "The formation energy is relative to Fe's fitted energy, H₂ molecules, graphite, black P (measured enthalpies usually start from red P or else from white P, which lies higher) and O₂'s fitted energy.", "Occupations of the d shells' natural orbitals, out of 1 for each spin, with U = 2.5 eV on Fe: Fe, majority 1.00 × 3, 0.99 × 2 and minority 0.23, 0.22, 0.10, 0.09, 0.07.", "The band gap is direct, at the zone-boundary point k = (0.5, 0, 0). The conduction bands are as low at the zone-boundary point k = (0.5, 0, −0.5), to within 0.01 eV. Here k is in the reciprocal axes of the conventional cell."]}, "run_times": {"relaxation_and_ground_state": ["The learned potential PET-OMat, first guess at the structure, which DFT may not use (26 atoms): 16 s on 4 vCPUs (Intel Xeon).", "r²SCAN+U+rVV10 single point, 22 runs: from 6 s (26 atoms, 40 k-points, light settings) to 16 s (52 atoms, 24 k-points, spin-polarised, light settings) on 16 vCPUs (AMD EPYC), summing to 4.6 min.", "r²SCAN+U+rVV10 relaxation, 4 runs (26 atoms, spin-polarised): from 21 s (24 k-points, 9 steps) to 54 s (168 k-points, 3 steps) on 16 vCPUs (AMD EPYC), summing to 2.2 min.", "r²SCAN+U+rVV10 single point with band energies, 2 runs (26 atoms, 168 k-points, spin-polarised): 49 s (bands at 155 k-points) and 51 s (bands at 69 k-points) on 16 vCPUs (AMD EPYC).", "Together these used 2.3 vCPU-hours."]}}